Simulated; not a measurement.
{"formula": "MnRh2Pt", "space_group": "I-4m2", "property": "electric field gradients and quadrupole couplings", "method": {"name": "r²SCAN", "program": "dft", "known_error": "These runs use the DFT code's usual PAW data, as the ground state did."}, "notes": ["The gradients are for atoms at rest. Vzz is the tensor's principal value of largest size. A coupling is the size of eQVzz/h, for the isotope's tabulated quadrupole moment Q (Stone, IAEA, INDC(NDS)-0833, 2021). A site's number counts its element's sites in the structure's order.", "Spin–orbit coupling is left out, which can move the gradients at and beside Pt. In our tests it moved some heavy elements' by next to nothing, and Bi's in Bi₂Se₃ by over half.", "We haven't compared a gradient at Pt with measurement, so the known error doesn't cover it.", "The gradients are those of the magnetic state, whose order, uneven filling of the orbitals or slight distortion can give a site a gradient or an asymmetry that the structure's symmetry forbids. Where it makes a site's atoms differ, the largest is given. An NQR line leaves out the hyperfine field of that order, which would split it.", "The remaining notes are on the crystal's structure and ground state.", "r²SCAN can give a metal moments that are too large, or that the real one lacks, and can choose the wrong order."], "caution": "Some of these results are doubtful; see the notes after them.", "values": {"sites": {"Mn": {"Vzz_1e21_V_per_m2": 0.27, "asymmetry": 0.0, "isotope": "55Mn", "quadrupole_coupling_size_MHz": 2.15, "highest_NQR_line_MHz": 0.645}, "Rh1": {"Vzz_1e21_V_per_m2": -1.46, "asymmetry": 0.0}, "Rh2": {"Vzz_1e21_V_per_m2": 2.24, "asymmetry": 0.0}, "Pt": {"Vzz_1e21_V_per_m2": 3.01, "asymmetry": 0.0, "Vzz_axis": "along c"}}}, "structure": {"cell": {"a": 3.838, "c": 7.706}, "sites": [["Mn", "2a", 0, 0, 0], ["Rh", "2b", 0, 0, 0.5], ["Rh", "2c", 0, 0.5, 0.25], ["Pt", "2d", 0, 0.5, 0.75]], "relaxed_in": "r²SCAN", "starting_structure": "a calculated one from the Alexandria database"}, "ground_state": {"method": "r²SCAN", "program": "dft", "energy_above_hull_meV_per_atom": 50, "magnetic_order": "antiferromagnetic"}, "notes_on_the_results": {"notes": ["By Löwdin's projections in the DFT code, Pt's d orbitals hold 8.95 electrons, and dxy + dx²−y² − (dxz + dyz)/2 − dz² is −0.01, with z along the axis of Vzz. These counts move charge from anions to cations, so they compare only between sites with like neighbours, and to about 0.03 electron. A positive imbalance makes Vzz more positive, but uneven p orbitals, which aren't counted, often outweigh it.", "The gradient at Pt is what is left of large parts that cancel.", "At Mn, Rh1 and Rh2, a coarser mesh of k-points may change the gradient by up to a quarter, or by 0.04 × 10²¹ V/m² where it is small."]}, "run_times": {"this_property": ["r²SCAN single point with electric field gradients (8 atoms, 3,388 k-points, spin-polarised): 80 s on 16 vCPUs (Intel Xeon).", "r²SCAN single point with electric field gradients on a coarser k-mesh as a check (8 atoms, 1,620 k-points, spin-polarised): 4.2 min on 4 vCPUs (Intel Xeon).", "r²SCAN single point (8 atoms, 810 k-points, spin-polarised): 2.5 min on 4 vCPUs (Intel Xeon).", "Together these used 48 vCPU-minutes."]}}